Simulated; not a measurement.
{"formula": "Ca4RuIr2", "space_group": "C2/m", "property": "electric field gradients and quadrupole couplings", "method": {"name": "r²SCAN", "program": "dft", "known_error": "These runs use's own PAW data, which differ from the ground state's."}, "notes": ["The gradients are for atoms at rest. Vzz is the tensor's principal value of largest size. A coupling is the size of eQVzz/h, for the isotope's tabulated quadrupole moment Q (Stone, IAEA, INDC(NDS)-0833, 2021). A site's number counts its element's sites in the structure's order.", "Spin–orbit coupling is left out, which can move the gradients at and beside Ir. In our tests it moved some heavy elements' by next to nothing, and Bi's in Bi₂Se₃ by over half."], "caution": "Some of these results are doubtful; see the notes after them.", "structure": {"cell": {"a": 11.317, "b": 4.992, "c": 7.364, "beta": 129.61}, "sites": [["Ca", "4i", 0.3277, 0, 0.4498], ["Ca", "4i", 0.3406, 0, 0.9754], ["Ru", "2a", 0, 0, 0], ["Ir", "4i", 0.0026, 0, 0.6701]], "relaxed_in": "r²SCAN", "starting_structure": "a guess, made by putting other elements into another crystal's structure, and relaxing or resizing it with learned potentials"}, "values": {"sites": {"Ca1": {"Vzz_1e21_V_per_m2": 3.92, "asymmetry": 0.17, "isotope": "43Ca", "quadrupole_coupling_size_MHz": 3.86, "highest_NQR_line_MHz": 0.825}, "Ca2": {"Vzz_1e21_V_per_m2": 3.48, "asymmetry": 0.2, "isotope": "43Ca", "quadrupole_coupling_size_MHz": 3.44, "highest_NQR_line_MHz": 0.733}, "Ru": {"Vzz_1e21_V_per_m2": 9.41, "asymmetry": 0.01, "isotope": "101Ru", "quadrupole_coupling_size_MHz": 105, "highest_NQR_line_MHz": 31.4}, "Ir": {"Vzz_1e21_V_per_m2": 11.1, "asymmetry": 0.06, "Vzz_axis": "along c (along its bonds to Ir and Ru)", "isotope": "191Ir", "quadrupole_coupling_size_MHz": 219, "highest_NQR_line_MHz": 109}}}, "ground_state": {"method": "r²SCAN", "program": "dft", "energy_above_hull_meV_per_atom": 2, "magnetic_order": "none"}, "notes_on_the_results": {"notes": ["By Löwdin's projections in the DFT code, Ir's d orbitals hold 8.08 electrons, and dxy + dx²−y² − (dxz + dyz)/2 − dz² is +0.48, with z along the axis of Vzz. These counts move charge from anions to cations, so they compare only between sites with like neighbours, and to about 0.03 electron. A positive imbalance makes Vzz more positive, but uneven p orbitals, which aren't counted, often outweigh it.", "The gradient at Ir is less sure than the known error says.", "At Ca1, Ca2 and Ru, a coarser mesh of k-points may change the gradient by up to a quarter, or by 0.04 × 10²¹ V/m² where it is small."]}, "run_times": {"this_property": ["r²SCAN single point with electric field gradients (7 atoms, 2,673 k-points): 91 s on 16 vCPUs (Intel Xeon).", "r²SCAN single point with electric field gradients on a coarser k-mesh as a check (7 atoms, 1,176 k-points): 1.8 min on 4 vCPUs (Intel Xeon).", "r²SCAN single point (7 atoms, 560 k-points): 11 s on 16 vCPUs (AMD EPYC).", "Together these used 34 vCPU-minutes."]}}